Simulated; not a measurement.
{"film": "amorphous In–Ga oxide (In:Ga = 2:1)", "defect": "one added H", "method": "Plane-wave PAW DFT in VASP 6.6.1, with the potentials In_d, Ga_d_GW, Zn, O and H, at 450 eV, in a periodic amorphous cell of about 72 metal atoms, made self-consistent at the one k-point (¼, ¼, ¼). Each run begins with a rough one in PBEsol, which in a charged cell gives a BRMIX warning, as it starts from neutral atoms. Every run is a single point at a structure that r²SCAN relaxed in our DFT code, in a cell that a learned potential had quenched. A defect's structure is a minimum from a search about one site. It needn't be the lowest there, nor its charge the stable one. The cell has one defect for about 100 O, and a uniform background cancels any charge. Its O are matched to the perfect film's by the least movement, which also names any vacant site, and a distance from the defect is from the nearest of that site and its H. The O K edge is the absorption of X-rays by one O's 1s electron, in the dipole approximation, as the mean of three polarisations. The cell is made self-consistent, without spin, with a whole 1s electron or half of one taken from that O and from the cell, in the meta-GGA r²SCAN or LAK. With that density held, the empty levels are found at four special k-points. A line's energy is its level, plus the cost in total energy of the whole hole in the same functional, plus one constant for each method, which puts crystalline ZnO's highest peak at 537.6 eV, the median of seven published spectra, which span 1.1 eV. Lines are Gaussians, 1 eV wide at half height, and there are no vibrations or excitations of a second electron. Everything is for 528 to 548 eV. The edge is where the cross-section first reaches 0.25 Mb, the mean energy is weighted by it, and a peak is a maximum that stands out by 3% of the highest. An initial-state shift is the depth of r²SCAN's 1s level with no hole, less the mean in the perfect cell. For that, the levels of the half of the atoms that lie furthest from the defect are aligned with the perfect cell's. The O is the hydroxyl's, or at a vacancy the one within 4 Å whose level the vacancy changes most, up or down. It's compared with the O at the same site of the perfect film. A film's spectrum would be the mean over all its O. The initial-state shifts aren't corrected for the charged defect's periodic images or background. In, Ga and Zn count as bonded to O within 2.65, 2.35 and 2.5 Å, and to H within 2.45, 2.2 and 2.25, and H to O within 1.3.", "film's_making": "The film is modelled by 8 cubic, periodic and stoichiometric cells of 180 atoms, with no surface and no hydrogen of their own. A learned potential cooled each from a melt, at 10 K/ps from 1,900 to 700 K, at no pressure. r²SCAN relaxed the cells to zero pressure, though a cube keeps a shear stress of about 1 GPa, and aged them: it put a vacancy (neutral, and +2) or a proton at each O, or a hydride beside each metal atom, relaxed, undid that and relaxed again, and kept any form that was over 0.04 eV lower with no O–O or metal–metal bond. A wider search can still find lower ones. A sputtered or ALD film isn't made so, and its structure may differ.", "known_errors": "At three sites in r²SCAN with a whole hole, a 3×3×3 mesh in place of the four k-points changed the cross-section by 1% on average, and moved the edge and peaks by at most 0.1 eV, though a faint peak can come or go. No larger cell was tried, and no second code has repeated a spectrum.", "lab_check": "Six measured peaks of crystalline β-Ga₂O₃, In₂O₃ and Mg(OH)₂ were compared with our nearest ones. On the scale that we had fixed beforehand, from the highest peaks of ZnO and MgO, r²SCAN's with a whole hole were 1.0 eV off on average, or 30% of the peaks' spacing, which misses our bar of 15%. That matched different peaks of MgO, so after seeing the spectra we set the scale here on ZnO alone. On it the miss is 0.5 eV (15%) with a whole hole in either functional, which is no fresh test. Half a hole does as well on the oxides, but gives no separate first peak in the hydroxide. The heights weren't checked, and we found no measured spectrum of a film like these or of a defect.", "series": "O K edges: added H atoms in amorphous In–Ga oxide (In:Ga = 2:1)", "cell": {"name": "cell 1, site 125", "atoms_with_no_defect": "In48 Ga24 O108", "side_Å": 13.25, "film's_density_g/cm³": 6.44}, "charge": "+1", "hydrogen_is": "a hydroxyl", "atoms_within_4_Å_of_the_defect_or_described_below,_by_their_numbers_in_this_cell,_xyz_in_Å": "H 180: 0.00 0.00 0.00; O 118: -0.21 0.94 -0.10; O 98: 1.41 -1.29 -1.18; O 107: 0.28 -1.67 1.61; Ga 67: 1.14 1.91 0.84; O 105: -2.19 -1.06 -0.52; In 21: -2.46 0.99 -0.67; Ga 54: 1.29 -0.02 -2.49; O 163: 2.63 0.70 0.90; Ga 57: 2.93 -0.71 -0.22; O 93: 0.46 1.57 2.61; O 125: 1.81 1.68 -1.88; In 28: -1.95 -2.15 1.32; In 29: -0.26 -0.33 3.17; O 94: -2.19 -0.38 2.38; O 123: -0.14 0.57 -3.50; In 18: 0.68 -3.40 -1.05; O 146: -0.39 3.55 0.96; O 142: -2.81 2.17 1.08; O 174: -1.88 2.76 -1.69; Ga 53: 1.78 -2.78 1.80; Ga 56: -2.49 -2.04 -2.02; In 45: 0.14 2.68 -2.93", "O": "atom 118", "is": "a hydroxyl's O", "neighbours_(and_how_many_O_each_metal_has)": "Ga at 1.91 Å (5 O), In at 2.32 Å (6 O); H at 0.973 Å", "from_the_defect_Å": 0.97, "in_the_perfect_film": "Ga at 1.89 Å (5 O), Ga at 1.90 Å (4 O), In at 2.18 Å (5 O)", "moved_from_there_Å": 0.23, "initial-state_shift_in_r²SCAN_eV": 0.4, "of_which_the_change_from_the_perfect_film_eV": 0.69, "absorption_in_the_perfect_film": {"cross-section_in_Mb_at_every_0.5_eV_from_528_eV": {"r²SCAN, whole hole": "0.00 0.00 0.00 0.00 0.00 0.01 0.04 0.10 0.22 0.40 0.60 0.79 1.00 0.98 0.72 0.65 0.68 0.69 0.82 0.96 1.04 1.03 0.88 0.73 0.59 0.51 0.46 0.40 0.36 0.31 0.30 0.31 0.30 0.31 0.35 0.38 0.39 0.38 0.36 0.34 0.36", "r²SCAN, half a hole": "0.00 0.00 0.00 0.00 0.01 0.03 0.08 0.14 0.24 0.35 0.42 0.53 0.81 1.06 0.97 0.81 0.72 0.69 0.78 0.93 1.14 1.31 1.31 1.06 0.82 0.71 0.64 0.56 0.47 0.41 0.39 0.37 0.36 0.39 0.42 0.43 0.45 0.43 0.40 0.39 0.41", "LAK, whole hole": "0.00 0.00 0.00 0.00 0.00 0.01 0.04 0.11 0.23 0.40 0.59 0.78 0.97 0.92 0.71 0.67 0.69 0.69 0.79 0.92 1.02 1.00 0.84 0.69 0.57 0.50 0.44 0.39 0.34 0.30 0.29 0.30 0.29 0.30 0.34 0.37 0.38 0.37 0.35 0.34 0.35"}, "peaks_in_eV_(and_Mb)": {"r²SCAN, whole hole": "534.2 (1.04), 538.2 (1.06), 546.2 (0.39)", "r²SCAN, half a hole": "534.6 (1.07), 538.7 (1.34), 546.0 (0.45)", "LAK, whole hole": "534.2 (0.99), 538.2 (1.03), 546.1 (0.38)"}, "edge_eV": {"r²SCAN, whole hole": 532.1, "r²SCAN, half a hole": 532.06, "LAK, whole hole": 532.08}, "mean_energy_eV": {"r²SCAN, whole hole": 538.62, "r²SCAN, half a hole": 538.98, "LAK, whole hole": 538.6}}, "absorption_with_the_defect": {"cross-section_in_Mb_at_every_0.5_eV_from_528_eV": {"r²SCAN, whole hole": "0.00 0.00 0.00 0.00 0.00 0.00 0.00 0.00 0.01 0.04 0.11 0.24 0.43 0.61 0.73 0.93 1.38 1.75 1.51 0.98 0.78 0.77 0.78 0.83 0.75 0.65 0.60 0.50 0.42 0.42 0.41 0.38 0.36 0.34 0.31 0.32 0.36 0.38 0.38 0.38 0.41", "r²SCAN, half a hole": "0.00 0.00 0.00 0.00 0.00 0.00 0.00 0.01 0.03 0.07 0.13 0.20 0.29 0.38 0.55 0.69 0.67 0.78 1.08 1.25 1.30 1.23 1.23 1.19 1.05 0.97 0.82 0.65 0.60 0.64 0.62 0.53 0.46 0.39 0.37 0.39 0.43 0.43 0.42 0.45 0.47", "LAK, whole hole": "0.00 0.00 0.00 0.00 0.00 0.00 0.00 0.00 0.01 0.04 0.10 0.22 0.40 0.60 0.76 1.04 1.57 1.78 1.37 0.89 0.71 0.70 0.71 0.79 0.76 0.65 0.59 0.50 0.42 0.41 0.40 0.38 0.36 0.34 0.31 0.32 0.35 0.38 0.38 0.37 0.39"}, "peaks_in_eV_(and_Mb)": {"r²SCAN, whole hole": "536.6 (1.76), 539.5 (0.83)", "r²SCAN, half a hole": "537.9 (1.30), 542.6 (0.64)", "LAK, whole hole": "536.4 (1.79), 539.6 (0.80)"}, "edge_eV": {"r²SCAN, whole hole": 533.52, "r²SCAN, half a hole": 533.76, "LAK, whole hole": 533.59}, "mean_energy_eV": {"r²SCAN, whole hole": 539.23, "r²SCAN, half a hole": 539.96, "LAK, whole hole": 539.2}}, "change_from_the_perfect_film_eV": {"edge": {"r²SCAN, whole hole": 1.42, "r²SCAN, half a hole": 1.7, "LAK, whole hole": 1.51}, "mean energy": {"r²SCAN, whole hole": 0.61, "r²SCAN, half a hole": 0.98, "LAK, whole hole": 0.6}}, "run_times": ["r²SCAN ground state, with core levels and field gradients, in VASP, 2 runs (180 to 181 atoms): 681 to 1,201 s each on 16 vCPUs (AMD EPYC).", "r²SCAN single point with a core hole, and its absorption at that density, in VASP, 2 runs (180 to 181 atoms): 1,919 to 2,600 s each on 16 vCPUs (AMD EPYC, Intel Xeon).", "r²SCAN single point with half a core hole, and its absorption at that density, in VASP, 2 runs (180 to 181 atoms): 2,396 to 2,477 s each on 16 vCPUs (AMD EPYC).", "LAK single point with a core hole, and its absorption at that density, in VASP, 2 runs (180 to 181 atoms): 2,425 to 3,065 s each on 16 vCPUs (AMD EPYC, Intel Xeon).", "LAK ground state, with core levels and field gradients, in VASP, 2 runs (180 to 181 atoms): 1,071 to 1,575 s each on 16 vCPUs (AMD EPYC)."]}